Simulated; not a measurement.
{"formula": "CuZnF4", "space_group": "Cmmm", "property": "band gap", "method": {"name": "HSE06, without phonons or spin–orbit coupling", "program": "dft", "known_error": "In our tests on 44 magnetic insulators of 3d metals, HSE06 missed the measured gap, mostly an edge of absorption, by 0.7 eV on average, and was usually too wide."}, "notes": ["Whether the gap is direct is judged in the zone of the magnetic cell, which is twice as large as the crystal's primitive cell and folds its bands.", "Excitations within a partly filled d shell can absorb light far below this gap.", "The remaining notes are on the crystal's structure and ground state.", "r²SCAN can choose the wrong magnetic order, or give one to a crystal that really has none."], "values": {"band_gap_eV": 3.98, "gap_type": "direct", "least_direct_gap_eV": 3.98, "sizes_of_the_largest_moments_within_atomic_spheres_μB": {"Cu": 0.84}}, "structure": {"cell": {"a": 6.562, "b": 6.396, "c": 3.232}, "sites": [["Cu", "2a", 0, 0, 0], ["Zn", "2c", 0.5, 0, 0.5], ["F", "4h", 0.2019, 0, 0.5], ["F", "4i", 0, 0.2958, 0]], "relaxed_in": "r²SCAN", "starting_structure": "a calculated one from the Open Quantum Materials Database"}, "ground_state": {"method": "r²SCAN", "program": "dft", "energy_above_hull_meV_per_atom": 24, "band_gap_eV": 0.7, "magnetic_order": "antiferromagnetic"}, "run_times": {"this_property": ["HSE06 single point with band energies (12 atoms, 70 k-points, bands at 6 k-points, spin-polarised): 20 s on 16 vCPUs (AMD EPYC)."]}}